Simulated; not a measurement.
{"formula": "CaZnIrO5", "space_group": "C2/c", "property": "electric field gradients and quadrupole couplings", "method": {"name": "r²SCAN", "program": "dft", "known_error": "These runs use the DFT code's usual PAW data, as the ground state did."}, "notes": ["The gradients are for atoms at rest. Vzz is the tensor's principal value of largest size. A coupling is the size of eQVzz/h, for the isotope's tabulated quadrupole moment Q (Stone, IAEA, INDC(NDS)-0833, 2021). A site's number counts its element's sites in the structure's order.", "Spin–orbit coupling is left out, which can move the gradients at and beside Ir. In our tests it moved some heavy elements' by next to nothing, and Bi's in Bi₂Se₃ by over half.", "The gradients are those of the magnetic state, whose order, uneven filling of the orbitals or slight distortion can give a site a gradient or an asymmetry that the structure's symmetry forbids. Where it makes a site's atoms differ, the largest is given. An NQR line leaves out the hyperfine field of that order, which would split it.", "The gradient at Ir depends on how its open d shell is filled, which spin–orbit coupling, left out here, can change. In our tests on four salts of Fe with nearly degenerate d orbitals, the splittings were mostly 1.6 to 3 times too large.", "The remaining notes are on the crystal's structure and ground state.", "The ground state's band edges weren't searched for again with spin–orbit coupling, so its gap with that may be too wide. The ground state's two gaps alone don't show whether spin–orbit coupling has inverted the bands.", "With spin–orbit coupling a gap in r²SCAN is usually too narrow, unless the bands are inverted, so it needn't be nearer the real one than the gap without.", "The magnetic orders were compared without spin–orbit coupling, which is strong on Ir, and can change which is lowest.", "r²SCAN can choose the wrong magnetic order, or give one to a crystal that really has none."], "caution": "The crystal's structure or ground state is in some doubt; see the notes after the results.", "structure": {"cell": {"a": 6.428, "b": 9.24, "c": 7.143, "beta": 111.55}, "sites": [["Ca", "4e", 0, 0.3434, 0.25], ["Zn", "4e", 0, 0.6863, 0.25], ["Ir", "4a", 0, 0, 0], ["O", "4e", 0, 0.0808, 0.25], ["O", "8f", 0.1131, 0.1871, 0.6022], ["O", "8f", 0.1946, 0.4453, 0.9433]], "relaxed_in": "r²SCAN", "starting_structure": "a calculated one from the Alexandria database"}, "values": {"sites": {"Ca": {"Vzz_1e21_V_per_m2": 5.55, "asymmetry": 0.59, "isotope": "43Ca", "quadrupole_coupling_size_MHz": 5.48, "highest_NQR_line_MHz": 1.13}, "Zn": {"Vzz_1e21_V_per_m2": 4.73, "asymmetry": 0.22, "isotope": "67Zn", "quadrupole_coupling_size_MHz": 13.9, "highest_NQR_line_MHz": 4.14}, "Ir": {"Vzz_1e21_V_per_m2": 14.7, "asymmetry": 0.12, "Vzz_axis": "at 84° to its shortest bond (to O)", "isotope": "191Ir", "quadrupole_coupling_size_MHz": 291, "highest_NQR_line_MHz": 146}, "O1": {"Vzz_1e21_V_per_m2": 10.5, "asymmetry": 0.33, "isotope": "17O", "quadrupole_coupling_size_MHz": 6.5, "highest_NQR_line_MHz": 1.91}, "O2": {"Vzz_1e21_V_per_m2": 7.13, "asymmetry": 0.57, "isotope": "17O", "quadrupole_coupling_size_MHz": 4.41, "highest_NQR_line_MHz": 1.25}, "O3": {"Vzz_1e21_V_per_m2": 7.65, "asymmetry": 0.2, "isotope": "17O", "quadrupole_coupling_size_MHz": 4.73, "highest_NQR_line_MHz": 1.41}}}, "ground_state": {"method": "r²SCAN", "program": "dft", "energy_above_hull_meV_per_atom": 42, "magnetic_order": "antiferromagnetic"}, "notes_on_the_results": {"notes": ["Among the atoms of Ir, Vzz lies along 2 different directions.", "By Löwdin's projections in the DFT code, Ir's d orbitals hold 6.54 electrons, and dxy + dx²−y² − (dxz + dyz)/2 − dz² is −0.02, with z along the axis of Vzz. These counts move charge from anions to cations, so they compare only between sites with like neighbours, and to about 0.03 electron. A positive imbalance makes Vzz more positive, but uneven p orbitals, which aren't counted, often outweigh it.", "The gradient at Ir is less sure than the known error says.", "The remaining notes are on the crystal's structure and ground state.", "Without a U, the gap in r²SCAN of a compound with moments on an open d shell can be several times too narrow."]}, "run_times": {"this_property": ["r²SCAN single point with electric field gradients (32 atoms, 96 k-points, spin-polarised): 27 s on 16 vCPUs (AMD EPYC).", "r²SCAN single point (32 atoms, 96 k-points, spin-polarised): 48 s on 16 vCPUs (AMD EPYC).", "Together these used 20 vCPU-minutes."]}}